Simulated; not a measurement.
{"formula": "AuBi2Sb2", "space_group": "C2/m", "property": "optical response and colour of a metal", "method": {"name": "r²SCAN+rVV10", "program": "dft", "known_error": "In our tests on 21 metals, its reflectance near 633 nm missed the measured one by 4 percentage points in the median, but by 19 to 28 in copper, TiN and AuAl₂, and in an earlier test by 38 in VN."}, "notes": ["The spectrum is that of independent particles, without local fields or spin–orbit coupling. The free electrons' damping isn't calculated, but taken as 0.1 eV. The transitions between bands are smeared by 0.1 eV, and their lifetimes, which would smooth peaks and dips, are left out.", "A reflectance is a flat surface's at normal incidence, and the colour is that of its mirror reflection in daylight. They and ε are means over polarisations. The film is free-standing and has that mean ε, and the sunlight is AM1.5G. The sphere is far smaller than the wavelength, and a value for a range is a mean over photon energy.", "r²SCAN+rVV10 puts the filled d bands of Au too high, so any transitions from them begin too low, in a true metal by some tenths of an eV.", "The lowest plasmon is taken as the first energy at which ε₁ rises through zero with an ε₂ under 2, or under 5 if that zero is sharp. The strongest peak of energy loss can lie far higher. Over 8 eV ε₁ often grazes zero, so the plasmon can be many eV wide, and another zero could have counted. Its energy hasn't been tested against measurement."], "structure": {"cell": {"a": 12.975, "b": 4.28, "c": 5.213, "beta": 105.15}, "sites": [["Au", "2a", 0, 0, 0], ["Bi", "4i", 0.1903, 0, 0.7932], ["Sb", "4i", 0.4159, 0, 0.6641]], "relaxed_in": "r²SCAN+rVV10", "starting_structure": "a calculated one from the Alexandria database"}, "values": {"unscreened_plasma_energy_of_free_electrons_eV": 8.11, "least_unscreened_plasma_energy_over_polarisations_eV": 7.42, "polarisation_of_plasmon_and_onset": "in the direction in which the crystal conducts best", "lowest_plasmon_eV": 15.05, "interband_onset_eV": null, "reflectance_percent": {"450 nm": 88, "550 nm": 89, "633 nm": 90, "650 nm": 90}, "permittivity_at_633_nm": {"ε1": -36, "ε2": 13}, "interband_ε2": {"0.5 eV": 150, "0.75 eV": 127, "1 eV": 71, "1.25 eV": 44, "1.5 eV": 26, "2 eV": 11, "3 eV": 3.9, "5 eV": 2.4}, "plasmonic_quality_−ε1/ε2_at_633_nm": 2.9, "colour_CIELAB": {"L*": 96, "a*": 0, "b*": 1, "C*": 1}, "sunlight_absorbed_by_an_opaque_piece_percent": 10, "daylight_through_a_10_nm_film_percent": 19, "width_of_hyperbolic_range_eV": 0.0, "absorption_of_a_small_sphere_in_water_um2_per_um3": {"400 to 700 nm": 5.1, "700 to 1350 nm": 0.92}, "mean_interband_ε2_from_800_to_2500_nm": 79}, "ground_state": {"method": "r²SCAN+rVV10", "program": "dft", "energy_above_hull_meV_per_atom": 62, "magnetic_order": "none"}, "notes_on_the_results": {"notes": ["The free electrons' plasma energy is 8.11 eV (8.8 along a, 8.0 perpendicular to the ab plane and 7.4 along b). The plasmon is given for light polarised in the direction in which the crystal conducts best. With the transitions between bands, the lowest plasmon lies at 15.05 eV, where that polarisation's ε₁ rises through zero and ε₂, with the free electrons' part, is 0.66.", "Up to 8 eV, the mean ε₂ of the transitions between bands has a local peak of 4.5 at 6.4 eV. For light polarised in the direction in which the crystal conducts best, the ε₂ of the transitions between bands is already over 1 at 0.3 eV, the lowest energy that is looked at, so no onset is given. A clear window, in which it stays under 1 just above the plasmon, is looked for only where the plasmon lies under 5 eV.", "At 633 nm, depending on the polarisation, the reflectance runs from 88 to 92%, a contrast of 4 points.", "Between 0.5 and 5 eV, a small sphere of it in water absorbs with its most prominent peak at 4.64 eV, where its cross-section for each volume is 233 μm² per μm³ and ε is −4.1 + 1.8i for the polarisation that absorbs most. The sphere's plasmon needs ε₁ near −3.5 and a small ε₂.", "The remaining notes are on the crystal's structure and ground state.", "The crystal's relaxation began in space group P-1 with 5 atoms in the primitive cell, and ended within 0.03 Å of the higher symmetry of space group C2/m."]}, "run_times": {"this_property": ["r²SCAN+rVV10 single point with independent-particle optics (5 atoms, 480 k-points, 240-point k-mesh for the optics, 80 bands, k·p interpolation between the k-points): 41 s on 16 vCPUs (AMD EPYC)."]}}